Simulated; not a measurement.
{"formula": "Ni2NbAl", "space_group": "Fm-3m", "property": "relaxed structure and ground state", "method": {"name": "PBEsol", "program": "dft", "in_general": "The crystal is relaxed with density functional theory in a plane-wave PAW code, using PBEsol, a GGA functional, with spin. DFT starts from a learned potential's guess (PET-MAD or PET-OMat) where that lies near the starting structure, and from the starting structure too where the guess goes far. A few collinear magnetic orders are tried wherever a moment survives, and the relaxation keeps the starting symmetry unless such an order lowers it. All this is at 0 K, for perfectly ordered crystals, without zero-point energy, spin–orbit coupling, a Hubbard U or long-range dispersion forces."}, "values": {"volume_Å3_per_atom": 13.01, "density_g_per_cm3": 7.57, "formation_energy_eV_per_atom": -0.448, "band_gap_eV": 0.0, "magnetic_order": "none"}, "structure": {"cell": {"a": 5.927}, "sites": [["Ni", "8c", 0.25, 0.25, 0.25], ["Nb", "4a", 0, 0, 0], ["Al", "4b", 0.5, 0.5, 0.5]], "relaxed_in": "PBEsol", "starting_structure": "a calculated one from the Materials Project", "before_relaxation": {"space_group": "Fm-3m", "cell": {"a": 5.961}, "sites": [["Ni", "8c", 0.25, 0.25, 0.25], ["Nb", "4a", 0, 0, 0], ["Al", "4b", 0.5, 0.5, 0.5]]}}, "notes_on_the_results": {"notes": ["Relaxed Ni₂NbAl: space group Fm-3m, 4 atoms in the primitive cell, 13.01 Å³ per atom, 7.57 g/cm³", "Neighbours: Ni has 4 Al at 2.57 Å, 4 Nb at 2.57 Å and 6 Ni at 2.96 Å. Nb has 8 Ni at 2.57 Å and 6 Al at 2.96 Å. Al has 8 Ni at 2.57 Å and 6 Nb at 2.96 Å.", "Formation energy: −0.448 eV per atom, from ferromagnetic fcc Ni (space group Fm-3m), bcc Nb (space group Im-3m) and fcc Al (space group Fm-3m).", "Magnetism: no moments. No lower state came from starting with parallel or opposed spins.", "Band gap (PBEsol): none, so it is a metal. The density of states at the Fermi level, averaged over about 0.1 eV, is 0.58 per eV per atom."]}, "run_times": {"this_calculation": ["PBEsol single point, 16 runs: from 3 s (4 atoms, 9×9×9 k-mesh, light settings) to 9 s (8 atoms, 432 k-points, spin-polarised, light settings) on 4 vCPUs (AMD EPYC), summing to 85 s.", "PBEsol relaxation, 2 runs (4 atoms): 5 s (9×9×9 k-mesh, 5 steps) and 8 s (16×16×16 k-mesh, 4 steps) on 4 vCPUs (AMD EPYC).", "PBEsol single point with band energies (4 atoms, 1,024 k-points, bands at 145 k-points): 3 s on 4 vCPUs (AMD EPYC).", "Together these used 6.7 vCPU-minutes."]}}